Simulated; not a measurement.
{"formula": "RbKCuF6", "space_group": "P312", "property": "Bader charges", "method": {"name": "r²SCAN, with Bader's analysis of the density", "program": "our DFT code", "known_error": "In our tests on over 100 crystals, our DFT code's and VASP's mean charges of an element differed by 0.01 e in the median, and by about 0.3 e at most, in perchlorates, where our DFT code's match a calculation with all the electrons."}, "notes": ["Sites are numbered by element in the order of the structure's list, and are given only where an element's atoms differ by 0.05 e or more.", "A range is over the atoms of one site, which the magnetic order or its distortion makes unlike.", "A Bader charge is not an oxidation state: in a salt it's usually smaller, and in an alloy it also counts how the atoms share the space.", "Our own script averages the atoms' charges, and gives any maximum of the density on a bond between two like atoms of a non-metal or metalloid to those atoms.", "The remaining notes are on the crystal's structure and ground state.", "r²SCAN can choose the wrong magnetic order, or give one to a crystal that really has none."], "caution": "The crystal's structure or ground state is in some doubt; see the notes after the results.", "values": {"mean_charges_e": {"Rb": 0.94, "K": 0.9, "Cu": 1.84, "F": -0.61}, "charges_of_unlike_sites_e": {"F": {"from": -0.64, "to": -0.56}}, "mean_basin_volumes_Å3": {"Rb": 28.0, "K": 19.6, "Cu": 6.4, "F": 16.9}}, "structure": {"cell": {"a": 6.108, "c": 5.333}, "sites": [["Rb", "1a", 0, 0, 0], ["K", "1d", "1/3", "2/3", 0.5], ["Cu", "1f", "2/3", "1/3", 0.5], ["F", "6l", 0.4206, 0.0902, 0.6965]], "relaxed_in": "r²SCAN", "starting_structure": "a calculated one from the Alexandria database"}, "ground_state": {"method": "r²SCAN", "program": "our DFT code", "energy_above_hull_meV_per_atom": 83, "magnetic_order": "ferromagnetic", "kind_of_order_is_decided_in_this_method": false}, "notes_on_the_results": {"notes": ["The basins leave out 10% of the cell, where the density is under 0.001 electrons per bohr³.", "The remaining notes are on the crystal's structure and ground state.", "The magnetic order is undecided, since the lowest states are too close to rank with confidence.", "A distortion to a lower symmetry strains the crystal by up to 1.1% and shifts atoms by up to 0.07 Å, which is averaged out in the structure that is given.", "Without a U, the gap in r²SCAN of a compound with moments on an open d shell can be several times too narrow."]}, "run_times": {"this_property": ["Our DFT code, r²SCAN single point with Bader charges (9 atoms, 216 k-points, spin-polarised): 43 s on 16 vCPUs (Intel Xeon)."]}}